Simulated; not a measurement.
{"formula": "RbCd4As3", "space_group": "R-3m", "property": "band gap", "method": {"name": "HSE06, without phonons or spin–orbit coupling, but for the values that name the coupling", "program": "dft"}, "notes": ["The change that spin–orbit coupling makes to the gap is from HSE06 made self-consistent with it.", "In our tests on 16 gaps under 4 eV, HSE06 with the coupling was 0.2 eV narrower than measured on average, and it can be 1 eV narrower in an ionic crystal.", "The remaining notes are on the crystal's structure and ground state.", "A real form can lie above another if it is made at high pressure or temperature. DFT can also misrank two forms, as r²SCAN puts rutile above anatase, and hcp Co above bcc."], "caution": "Some of these results are doubtful; see the notes after them.", "structure": {"cell": {"a": 4.483, "c": 36.836}, "sites": [["Rb", "3a", 0, 0, 0], ["Cd", "6c", 0, 0, 0.1976], ["Cd", "6c", 0, 0, 0.4134], ["As", "3b", 0, 0, 0.5], ["As", "6c", 0, 0, 0.2695]], "relaxed_in": "r²SCAN+rVV10", "starting_structure": "a measured one from the Crystallography Open Database"}, "values": {"band_gap_eV": 0.06, "gap_type": "direct", "valence_top_at": "Γ", "conduction_bottom_at": "Γ", "least_direct_gap_eV": 0.06, "band_gap_with_spin_orbit_eV": 0.0}, "ground_state": {"method": "r²SCAN+rVV10", "program": "dft", "energy_above_hull_meV_per_atom": 6, "band_gap_eV": 0.0, "magnetic_order": "none"}, "notes_on_the_results": {"notes": ["With the coupling, the bands touch or nearly do, so any gap is under 0.05 eV.", "The real crystal may still have a narrow gap.", "The remaining notes are on the crystal's structure and ground state.", "The crystal lies 6 meV per atom above another structure of this formula, one from our own calculations in space group Cmcm.", "The ground state's bands, in r²SCAN+rVV10, touch or overlap only slightly, and that functional can close a real gap."], "on_the_method": {"known_error": "In our tests on 27 semiconductors to which it gave under 1 eV, HSE06 missed the measured gap by 0.2 eV on average."}}, "run_times": {"this_property": ["HSE06 single point with band energies, 4 runs (8 atoms, 100 k-points, bands at 3 k-points): 68 to 89 s each on 16 vCPUs (AMD EPYC), summing to 5.5 min.", "r²SCAN+SOC single point with band energies (8 atoms, 128 k-points, with a search for the band edges over many further k-points): 16 s on 16 vCPUs (AMD EPYC).", "HSE06+SOC single point with band energies, 4 runs (8 atoms, 100 k-points): from 3.3 min (bands at 1 k-point) to 5.8 min (bands at 6 k-points) on 32 vCPUs (AMD EPYC), summing to 18 min.", "r²SCAN single point, 2 runs (8 atoms): 5 s (50 k-points) and 14 s (432 k-points) on 4 vCPUs (AMD EPYC).", "r²SCAN single point with band energies, 2 runs (8 atoms, 338 k-points): 13 s (bands at 111 k-points) and 16 s (bands at 438 k-points) on 16 vCPUs (AMD EPYC).", "r²SCAN single point with band energies, 2 runs (8 atoms, 338 k-points): 9 s (bands at 6 k-points) and 14 s (bands at 10 k-points) on 4 vCPUs (AMD EPYC).", "Together these used 11 vCPU-hours."]}}